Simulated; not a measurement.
{"formula": "LiBaHgF6", "space_group": "P312", "property": "magnetic ground state among collinear orders", "method": {"name": "r²SCAN", "program": "dft", "known_error": "On oxides and halides that come out as metals without a U in our tests, it told rightly whether a magnet has a net moment or is an antiferromagnet in 25 of 44, and gave moments to 32 of 38 that have no magnetic order. Its competing phases and elements may have used any of our builds. Put on one zero, their energies agreed within 0.13 meV per atom in nine of ten, but about one magnetic run in fifty ended in another state."}, "notes": ["The moments are spins alone, and a site's is that within a sphere whose radius is about 0.4 of its atom's shortest bond.", "The values with spin–orbit coupling rest on a further run, with no atom moved and the spins started along c. All the others leave it out.", "Without a U, r²SCAN can turn an insulating oxide or halide with moments into a metal.", "r²SCAN can give a metal moments that are too large, or that the real one lacks, and can choose the wrong order."], "caution": "Some of these results are doubtful; see the notes after them.", "values": {"magnetic_order": "ferromagnetic", "kind_of_order_is_decided_in_this_method": false, "net_moment_μB_per_formula_unit": 1.0, "magnetisation_T": 0.079, "site_moments_μB": {"Hg": 0.3, "F": 0.12}, "spin_polarisation_at_fermi_level_percent": -100, "whole_band_gap_of_the_insulating_spin_eV": 4.66, "with_spin_orbit": {"sizes_of_spin_moments_μB": {"Hg": 0.3}, "net_spin_moment_μB_per_formula_unit": 0.97}, "without_it_on_the_same_k_points": {"sizes_of_spin_moments_μB": {"Hg": 0.3}, "net_spin_moment_μB_per_formula_unit": 1.0}, "list_of_orders": [{"order": "parallel spins", "energy_meV_per_magnetic_atom": 0}, {"order": "spins opposed in none of the Hg–Hg pairs at 5.49 Å and all at 5.64 Å", "energy_meV_per_magnetic_atom": 2.6}, {"order": "spins opposed in 1/3 of the Hg–Hg pairs at 5.49 Å and none at 5.64 Å", "energy_meV_per_magnetic_atom": 11.1}, {"order": "spins opposed in 2/3 of the Hg–Hg pairs at 5.49 Å and none at 5.64 Å", "energy_meV_per_magnetic_atom": 23}]}, "structure": {"cell": {"a": 5.489, "c": 5.642}, "sites": [["Li", "1a", 0, 0, 0], ["Ba", "1d", "1/3", "2/3", 0.5], ["Hg", "1e", "2/3", "1/3", 0], ["F", "6l", 0.3137, 0.0305, 0.7874]], "relaxed_in": "r²SCAN", "starting_structure": "a calculated one from the Alexandria database"}, "ground_state": {"method": "r²SCAN", "program": "dft", "energy_above_hull_meV_per_atom": 76}, "notes_on_the_results": {"notes": ["By their coarse meshes of k-points, the list's energies can be several meV off.", "The polarisation is averaged over about 0.1 eV, and is negative since it favours the minority spin.", "The magnetic order is undecided, since the lowest states are too close to rank with confidence. One of them has opposed spins and no net moment, and the values are for another.", "This is the lowest state found from eight collinear starts. The list's distances and energies, per Hg, are from rougher runs with fewer k-points, on the structure relaxed from parallel spins. With the full k-points, and relaxed only where that promised a gain, the best other state lies 3.0 meV per Hg higher. The list leaves out further states, from +23 up.", "The Hg ions lie on a symmetry axis and, by a rough count from the net moment, may have their d level partly filled. Uniform strains that split it led to no clearly lower state, but no run started from a Jahn–Teller distortion that alternates from ion to ion. So r²SCAN could have missed a gap that needs such a distortion, or an order of the orbitals or charges.", "It is a half-metal, with its gap in the majority spin."]}}